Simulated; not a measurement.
{"material": "amorphous Ge₁₈Te₅₂S₃₀", "nominal_atomic_percent": {"Ge": 18.0, "S": 30.0, "Te": 52.0}, "how_its_cells_were_made": "A learned potential (a NEP) cooled 6 melts of about 100 atoms (starting temperature 1200 K) at 0.7 K/ps, under 0.3 GPa, and another, PET-MAD, annealed them. VASP, in r²SCAN+rVV10 without spin, then relaxed each glass's atoms and volume at 0 K. The melts were cooled under a load, which was chosen to bring six trial glasses near their measured densities. So fast a quench leaves more disorder than a real glass has, and the composition may really crystallise or unmix.", "caution": "Some of these results are doubtful; see the notes after them.", "cell": "Number 3 of 5. One cell's values scatter about the glass's.", "atoms_in_the_cell": {"Ge": 18, "S": 30, "Te": 52}, "structure": {"method": "A learned potential's quench, last relaxed in r²SCAN+rVV10 by our DFT code.", "cubic_cell_side_angstrom": 14.853, "positions_angstrom": {"Ge": [[6.56, 8.12, 0.07], [3.9, 3.52, 6.67], [11.07, 8.12, 7.93], [5.16, 1.39, 6.48], [13.09, 5.81, 2.03], [2.98, 8.65, 1.09], [6.42, 1.05, 14.63], [1.44, 4.72, 1.47], [11.28, 6.98, 0.04], [5.96, 9.75, 6.35], [9.02, 8.08, 5.8], [7.66, 6.75, 2.99], [13.94, 6.74, 9.19], [4.69, 4.01, 1.6], [9.61, 1.51, 13.37], [5.74, 9.59, 2.96], [11.59, 7.75, 11.66], [6.54, 3.62, 4.48]], "S": [[3.68, 10.27, 2.52], [10.35, 9.0, 0.14], [13.73, 7.19, 11.38], [14.22, 3.91, 1.87], [10.19, 7.57, 9.92], [5.16, 0.54, 8.58], [5.55, 7.42, 3.36], [6.61, 10.9, 4.55], [4.94, 2.71, 14.41], [6.95, 7.72, 6.51], [13.36, 6.47, 4.15], [10.89, 5.5, 1.65], [4.82, 4.87, 5.1], [2.64, 3.1, 2.34], [13.22, 8.55, 8.02], [7.75, 6.35, 0.79], [8.32, 4.96, 4.12], [8.43, 1.79, 0.43], [10.0, 9.79, 6.86], [10.3, 6.45, 6.63], [10.59, 6.17, 12.92], [3.81, 9.36, 6.53], [7.25, 2.26, 6.1], [7.04, 9.97, 1.19], [1.33, 6.67, 9.04], [4.42, 7.71, 14.47], [5.99, 2.41, 2.74], [9.17, 8.3, 3.58], [0.96, 13.98, 14.04], [13.49, 7.17, 0.31]], "Te": [[2.94, 12.51, 6.23], [1.73, 7.03, 2.71], [6.55, 0.19, 12.16], [2.91, 9.85, 10.97], [2.88, 0.74, 14.26], [4.58, 8.59, 9.06], [9.08, 12.72, 1.8], [11.96, 3.67, 11.29], [1.57, 9.94, 14.2], [13.89, 13.91, 6.32], [6.47, 10.99, 8.56], [3.19, 12.53, 10.76], [11.85, 2.69, 13.86], [5.72, 13.8, 1.21], [1.98, 5.01, 13.77], [14.66, 2.71, 8.33], [0.4, 9.98, 4.74], [0.33, 12.25, 2.9], [1.62, 14.82, 5.43], [7.63, 8.64, 12.56], [10.85, 0.86, 7.71], [9.87, 13.78, 12.79], [12.85, 4.72, 7.89], [4.76, 12.5, 13.8], [9.89, 11.25, 10.12], [5.93, 6.97, 11.16], [12.65, 1.32, 9.99], [9.76, 13.39, 5.57], [8.8, 0.02, 3.49], [7.53, 13.41, 7.28], [3.94, 3.7, 10.79], [12.62, 11.87, 10.36], [4.68, 14.49, 4.69], [14.24, 10.71, 0.84], [1.67, 6.65, 6.67], [11.72, 9.92, 13.14], [11.37, 2.55, 5.63], [13.52, 1.24, 4.47], [6.95, 11.46, 12.48], [11.76, 12.29, 2.56], [12.61, 13.39, 12.87], [0.52, 11.49, 7.55], [0.06, 0.13, 1.19], [12.8, 8.82, 4.19], [1.1, 2.56, 13.05], [1.36, 3.96, 6.02], [3.09, 1.4, 9.47], [12.19, 14.56, 0.97], [9.01, 13.84, 9.75], [5.18, 4.76, 8.58], [8.13, 2.37, 11.42], [0.71, 13.32, 9.73]]}}, "density": {"method": "The volume that VASP's r²SCAN+rVV10 gave after the learned potential's quench.", "known_error": "It was about 4% under the measured density in 32 chalcogenide glasses and films.", "g_per_cm3": 4.51}, "thermal_conductivity": {"method": "Calculated by the harmonic theory of Allen and Feldman, in r²SCAN+rVV10 without spin, by our plane-wave PAW DFT code. That relaxed the cell's atoms again at its volume, to 0.003 eV/Å, and found its force constants by perturbation theory, at 300 eV and Γ. They were interpolated to 4×4×4 wavevectors. The long-ranged forces of the Born charges are left out in this cell, where the filled and empty levels at that k-point, which may be a defect's, lie within 0.5 eV, and the levels there are smeared by 0.05 eV. A mode's diffusivity sums its couplings to the others by the heat flux, and we gave that sum's delta function a Gaussian's standard deviation of 0.38 meV, which is four spacings of the lower half of the modes. The modes have Bose–Einstein statistics, and the structure is frozen at every temperature. Anharmonicity, the long free paths of sound waves, any electrons' heat and a film's interfaces are left out.", "known_error": "It usually reads low, and it failed its check on changes. For about 35 chalcogenide glasses and films at room temperature, it gave a median of about 0.75 of the measured value, and 0.6 to 1.15 for eight in ten. Most bulk selenides read about 0.7, as did Ge₂Sb₂Te₅, the best-measured film, while one laboratory's films and two Te-rich glasses mostly read high. It followed the changes among bulk Ge–Ga–Se glasses, but among like tellurides it did worse than assuming none. Other temperatures are unchecked, and many such glasses soften or crystallise below 600 K.", "cautions": ["Some of these results are doubtful; see the notes after them."], "at_300_k_w_per_m_k": 0.122, "along_x_y_and_z_at_300_k_w_per_m_k": [0.128, 0.105, 0.133], "by_temperature_w_per_m_k": {"100 K": 0.112, "150 K": 0.117, "200 K": 0.12, "250 K": 0.121, "300 K": 0.122, "400 K": 0.123, "500 K": 0.123, "600 K": 0.123}, "notes_on_the_results": {"cautions": ["In this cell, some interpolated modes away from Γ are imaginary, and are left out."]}}, "notes_on_the_results": {"caution": ["Some or all of this glass's cells have partly unmixed, into domains about as wide as a cell. So the values can depend on the cell's size, and needn't be a uniform glass's. "], "remarks": ["One melt gave no relaxation. The relaxation stalled."]}, "run_times": ["r²SCAN+rVV10 relaxation, perturbation theory and Allen–Feldman sums in our DFT code (100 atoms): 913 s on 16 vCPUs (AMD EPYC)."]}